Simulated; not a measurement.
{"formula": "Sr2CaMoO6", "space_group": "P2_1/c", "property": "large polarons", "method": {"name": "r²SCAN, by Fröhlich's model and Feynman's solution of it, from the band masses, the Born charges and the vibrations at Γ", "program": "dft", "known_error": "In our tests on six simple semiconductors and halides, the electrons' coupling lay within 20% of the value that follows from measurements in five (listed by Devreese, arXiv:cond-mat/0004497) and was half of it in CuCl (whose measured phonon we took from memory), and holes, edges of d or f bands and compounds of Pb, Bi or Po weren't tested."}, "notes": ["Masses are in electron masses, at the polar phonons' energy from each band edge, and α is the Fröhlich coupling. The model leaves out short-range forces, which can trap a carrier whatever its α.", "Here k is in the reciprocal vectors of the cell that is given.", "The remaining notes are on the crystal's structure and ground state.", "The gap in r²SCAN is typically 20 to 30% too narrow, by our tests."], "caution": "Some of these results are doubtful; see the notes after them.", "structure": {"cell": {"a": 5.749, "b": 5.871, "c": 9.979, "beta": 124.98}, "sites": [["Sr", "4e", 0.2583, 0.044, 0.7486], ["Ca", "2a", 0, 0, 0], ["Mo", "2d", 0.5, 0, 0.5], ["O", "4e", 0.191, 0.0268, 0.2733], ["O", "4e", 0.2714, 0.687, 0.04], ["O", "4e", 0.3644, 0.2322, 0.0475]], "relaxed_in": "r²SCAN", "starting_structure": "a measured one from the Crystallography Open Database"}, "values": {"electron_frohlich_coupling": null, "electron_polaron_binding_meV": null, "electron_polaron_mass_m_e": null, "hole_frohlich_coupling": null, "hole_polaron_binding_meV": null, "hole_polaron_mass_m_e": null, "mean_longitudinal_polar_phonon_meV": 69}, "ground_state": {"method": "r²SCAN", "program": "dft", "energy_above_hull_meV_per_atom": 0, "magnetic_order": "none"}, "notes_on_the_results": {"notes": ["ε∞ is 4.29 and ε₀ is 22.7, and 1/ε∞ − 1/ε₀, as a mean over directions, is 0.189. The longitudinal polar modes that screen most lie between 37 and 91 meV.", "Electrons, at Γ: the conductivity mass is 1.1, and α uses ⟨√m⟩² = 1.2. Summed over the polar modes, α is 2.99, and with a mean phonon of 69 meV the length √(ħ/2mω) is 6.8 Å. The polaron is bound by 215 meV, and its mass is 2.2. By direction and band, the masses run from about 0.83 to 2.6 or more, so one mass stands for them only roughly. None of these numbers for the electrons counts as a value, since in r²SCAN another valley at the zone-boundary point k = (0.5, 0.5, −0.5), or a flat stretch of the band, lies within 0.05 eV of their edge, and the model leaves that out.", "Holes, at a point near k = (0.02, 0.35, −0.24): the conductivity mass is 8.6, and α uses ⟨√m⟩² = 15. Summed over the polar modes, α is 10.49, and with a mean phonon of 69 meV the length √(ħ/2mω) is 1.9 Å. The polaron is bound by 1000 meV, and its mass is 2900. With the band's anisotropy, the coupling is taken to add to the polaron's mass as α = 12.45 would in a round band. By direction and band, the masses run from about 6.6 to 42 or more, so one mass stands for them only roughly. The polaron's binding and mass are unsure, since so strongly coupled a carrier may well trap itself and hop, which a large polaron's model doesn't describe. None of these numbers for the holes counts as a value, since in r²SCAN another valley at a point near k = (0.16, 0, −0.35), or a flat stretch of the band, lies within 0.05 eV of their edge, and the model leaves that out."]}, "run_times": {"this_property": ["r²SCAN DFPT Γ-point phonons, permittivity and Born charges with their ground state (20 atoms, 60 k-points, 60-point k-mesh for the density and further k-points of its own for the field's response): 63 s on 16 vCPUs (AMD EPYC).", "r²SCAN single point with band energies, 4 runs (20 atoms, 36 k-points): from 7 s (bands at 30 k-points) to 22 s (bands at 393 k-points) on 16 vCPUs (AMD EPYC), summing to 48 s.", "r²SCAN single point with band energies, 3 runs (20 atoms, 36 k-points): from 14 s (bands at 1 k-point) to 19 s (bands at 20 k-points) on 4 vCPUs (AMD EPYC), summing to 48 s.", "Together these used 33 vCPU-minutes."]}}